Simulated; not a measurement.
{"formula": "SrTi2Sb2O", "space_group": "P4/mmm", "property": "phonon-limited electrical resistivity", "method": {"name": "An attempt at harmonic phonons and their coupling to each spin's electrons by linear response in PBEsol, without spin–orbit coupling", "program": "dft", "known_error": "It leaves out magnons and disorder of the spins, and in our tests it gave 0.24 to 0.79 times the measured resistivities of seven magnets that are ordered at 300 K, and Fe's current a polarisation of 21%, against 77% measured in a film (arXiv:2412.20531)."}, "notes": ["It's in PBEsol since we don't run r²SCAN's linear response on magnets.", "The remaining notes are on the crystal's structure and ground state.", "r²SCAN can give a metal moments that are too large, or that the real one lacks, and can choose the wrong order."], "caution": "The crystal's structure or ground state is in some doubt; see the notes after the results.", "values": {"resistivity_300K_microohm_cm": null}, "structure": {"cell": {"a": 4.089, "c": 7.959}, "sites": [["Sr", "1a", 0, 0, 0], ["Ti", "2e", 0, 0.5, 0.5], ["Sb", "2h", 0.5, 0.5, 0.2455], ["O", "1b", 0, 0, 0.5]], "relaxed_in": "r²SCAN", "starting_structure": "a calculated one, made by putting other elements into a structure from the Materials Project or the Crystallography Open Database and relaxing it with the learned potential PET-OMat"}, "ground_state": {"method": "r²SCAN", "program": "dft", "energy_above_hull_meV_per_atom": 0, "magnetic_order": "antiferromagnetic"}, "notes_on_the_results": {"notes": ["No value is given. PBEsol loses its moments, so the response would be of another state than the ground state's. Either state may be the real one.", "The remaining notes are on the crystal's structure and ground state.", "In its magnetic order, a distortion shifts atoms by up to 0.03 Å, which is averaged out in the structure that is given.", "The ground state's bands, in r²SCAN, touch or overlap only slightly, and that functional can close a real gap.", "Spin–orbit coupling takes the ground state's density of states at the Fermi level from 0.10 to 0.14 per eV per atom."]}, "run_times": {"this_property": ["PBEsol single point, 2 runs (24 atoms): 15 s (16 k-points, spin-polarised) and 31 s (200 k-points) on 4 vCPUs (Intel Xeon).", "PBEsol single point (24 atoms, 200 k-points, spin-polarised): 16 s on 16 vCPUs (Intel Xeon).", "PBEsol relaxation (24 atoms, 75 k-points, spin-polarised, 7 steps): 38 s on 16 vCPUs (Intel Xeon).", "Together these used 17 vCPU-minutes."]}}